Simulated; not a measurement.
{"formula": "Pb3TeO4I2", "space_group": "Amm2", "property": "elastic stiffness", "method": {"name": "r²SCAN, from the stresses under strains of about 1% with the atoms relaxed, at 0 K", "program": "dft", "known_error": "In our tests of r²SCAN on semiconductors and insulators without moments, the bulk modulus was typically 6% from the measured one (167 crystals), and the shear modulus 4%, mostly too high (57)."}, "notes": ["The constants are the independent ones, in Voigt's notation, with x along a and y in the plane of a and b.", "The first three moduli are a polycrystal's, as Hill's means of Reuss's and Voigt's bounds, and they give the sound speeds and the Debye temperature. The hydrostatic bulk modulus is a single crystal's, in the limit of zero pressure. The minimum conductivity is Cahill's estimate of what vibrations alone would carry in the same solid fully disordered, at high temperature, and isn't the crystal's.", "An elastically stable crystal can still have unstable vibrations.", "The values leave out spin–orbit coupling.", "The remaining notes are on the crystal's structure and ground state.", "The gap in r²SCAN is typically 20 to 30% too narrow, by our tests.", "With spin–orbit coupling a gap in r²SCAN is usually too narrow, so it needn't be nearer the real one than the gap without."], "values": {"bulk_modulus_GPa": 44.1, "shear_modulus_GPa": 23.1, "young_modulus_GPa": 59.0, "poisson_ratio": 0.28, "elastically_stable": true, "elastic_constants_GPa": {"C11": 112, "C12": 28.0, "C13": 27.4, "C22": 102, "C23": 26.7, "C33": 48.0, "C44": 19.8, "C55": 20.9, "C66": 20.6}, "density_g_per_cm3": 7.79, "hydrostatic_bulk_modulus_GPa": 40.9, "bulk_modulus_bounds_GPa": [40.9, 47.4], "shear_modulus_bounds_GPa": [21.9, 24.3], "universal_anisotropy_index": 0.7, "bulk_over_shear_modulus": 1.91, "young_moduli_along_x_y_z_GPa": [94.2, 86.0, 37.2], "linear_compressibilities_along_x_y_z_per_TPa": [3.87, 4.5, 16.1], "longitudinal_sound_speed_km_per_s": 3.1, "transverse_sound_speed_km_per_s": 1.72, "mean_sound_speed_km_per_s": 1.92, "debye_temperature_K": 201, "minimum_lattice_thermal_conductivity_W_per_m_K": 0.45}, "measured": ["Measured on Pb3TeO4I2 (tetragonal): density 7.73 g/cm³ (powder, X-ray density)."], "structure": {"cell": {"a": 5.73, "b": 5.75, "c": 13.813}, "sites": [["Pb", "2a", 0, 0, 0], ["Pb", "2a", 0, 0, 0.3099], ["Pb", "2b", 0.5, 0, 0.5025], ["Te", "2b", 0.5, 0, 0.8463], ["I", "2a", 0, 0, 0.6542], ["I", "2b", 0.5, 0, 0.1651], ["O", "8f", 0.2712, 0.2274, 0.9036]], "relaxed_in": "r²SCAN", "starting_structure": "a calculated one, made by putting other elements into a structure from the Materials Project or the Crystallography Open Database and relaxing it with the learned potential PET-OMat"}, "ground_state": {"method": "r²SCAN", "program": "dft", "energy_above_hull_meV_per_atom": 0, "magnetic_order": "none"}, "run_times": {"this_property": ["r²SCAN relaxation in a fixed cell for the elastic constants, 6 runs (10 atoms, 96 k-points): from 15 s (6 steps) to 73 s (7 steps) on 16 vCPUs (Intel Xeon), summing to 2.7 min.", "r²SCAN relaxation in a fixed cell for the elastic constants (10 atoms, 96 k-points, 3 steps): 38 s on 4 vCPUs (Intel Xeon).", "Together these used 46 vCPU-minutes."]}}